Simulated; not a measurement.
{"formula": "CaHf(PO4)2", "space_group": "C2/m", "property": "effective masses", "method": {"name": "r²SCAN without spin–orbit coupling or phonons, as the bare bands' conductivity masses, averaged over each edge's carriers at 300 K", "program": "The DFT code and BoltzTraP2 26.3.1", "known_error": "We have no test on bands as narrow as its holes', whose masses depend strongly on the functional, and whose real carriers often hop as small polarons, while in our tests the electrons' masses of 12 semiconductors were 8% off HSE06's."}, "notes": ["A carrier's mass is the harmonic mean over directions.", "The distance to the next band is the least at one k-point, among the states within 0.1 eV of the edge.", "Values are capped at 50 mₑ. A heavier mass is only rough, and the interpolation's noise can make it far too light.", "Coordinates of k are in the reciprocal axes of the conventional cell.", "The remaining notes are on the crystal's structure and ground state.", "The gap in r²SCAN is typically 20 to 30% too narrow, by our tests."], "caution": "The crystal's structure or ground state is in some doubt; see the notes after the results.", "structure": {"cell": {"a": 8.19, "b": 5.335, "c": 7.172, "beta": 89.69}, "sites": [["Ca", "2a", 0, 0, 0], ["Hf", "2c", 0, 0, 0.5], ["P", "4i", 0.3575, 0, 0.2641], ["O", "4i", 0.2396, 0, 0.4313], ["O", "4i", 0.2763, 0, 0.0777], ["O", "8j", 0.033, 0.2621, 0.7147]], "relaxed_in": "r²SCAN", "starting_structure": "a calculated one, made by putting other elements into a structure from the Materials Project or the Crystallography Open Database and relaxing it with the learned potential PET-OMat"}, "values": {"electron_mass_mₑ": 1.5, "electron_masses_by_direction_mₑ": {"along b": 1.0, "at 7° from c": 1.7, "at 7° from the normal to the bc plane": 2.5}, "electron_density_of_states_mass_mₑ": 1.5, "effective_density_of_conduction_states_at_300_K_per_cm3": 4.8e+19, "conduction_bottom_at": "zone-boundary point k = (1, 0, 0)", "distance_to_the_next_conduction_band_eV": 0.61, "hole_mass_mₑ": 4.5, "hole_masses_by_direction_mₑ": {"along b": 1.8, "at 20° from c": 9.9, "at 20° from the normal to the bc plane": "over 50"}, "hole_density_of_states_mass_mₑ": 11, "effective_density_of_valence_states_at_300_K_per_cm3": 9.2e+20, "valence_top_at": "zone-boundary point k = (1, 0, 0)", "distance_to_the_next_valence_band_eV": 0.32}, "ground_state": {"method": "r²SCAN", "program": "dft", "energy_above_hull_meV_per_atom": 35, "magnetic_order": "none"}, "notes_on_the_results": {"notes": ["Holes, whose edge lies at the zone-boundary point k = (1, 0, 0): 1.82 mₑ along b, 9.90 at 20° from c and 69 at 20° from the normal to the bc plane, with a harmonic mean of 4.52. Their density-of-states mass, with all bands and valleys, is 11.1 mₑ. At the edge's own wavevector, the next band lies 0.36 eV lower. Among the states within 0.1 eV of the edge, that vertical distance falls to about 0.32 eV.", "The remaining notes are on the crystal's structure and ground state.", "The crystal lies 35 meV per atom above another structure of this formula, one built by analogy with a form of CaZrP₂O₈, in space group Pnma."]}, "run_times": {"this_property": ["r²SCAN single point with band energies, 2 runs (12 atoms, 60 k-points): 7 s (bands at 1 k-point) and 19 s (bands at 101 k-points) on 4 vCPUs (AMD EPYC).", "r²SCAN single point with band energies, 4 runs (12 atoms, 60 k-points): from 11 s (bands at 290 k-points) to 13 s (bands at 260 k-points) on 16 vCPUs (AMD EPYC), summing to 48 s.", "BoltzTraP2, band interpolation and Boltzmann transport (12 atoms, 4 bands, 619 irreducible k-points): 10 s on 4 vCPUs (AMD EPYC).", "Together these used 15 vCPU-minutes."]}}